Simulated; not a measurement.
{"formula": "Fr2SiCl6", "space_group": "Fm-3m", "property": "spin–orbit splittings at the band edges", "method": {"name": "r²SCAN with spin–orbit coupling", "program": "dft", "known_error": "In our tests on 11 semiconductors with no atom heavier than tellurium, r²SCAN's split-off energies were typically 5% under the measured ones (in Carrier and Wei, arXiv:cond-mat/0403409), while its gaps are usually too narrow, and its spin splittings have had only one test against measurement (Sakano et al., arXiv:1205.3005)."}, "notes": ["The bands, and so the gap, were made self-consistent with spin–orbit coupling, with no atom moved.", "The crystal has an inversion, which with time reversal keeps every level twofold, so no band's spins are split.", "The remaining notes are on the crystal's structure and ground state.", "Nearly all the compounds of Fr from which the hull is built are copies of like elements' compounds, so a missing competing phase is likelier than usual.", "The gap of a halide in r²SCAN+rVV10 is typically 25 to 35% too narrow, by our tests."], "values": {"r²SCAN_gap_without_the_coupling_eV": 3.83, "r²SCAN_gap_with_the_coupling_eV": 3.81, "valence_top_at": "Γ", "conduction_bottom_at": "Γ", "valence_split_off_energy_eV": 0.068, "valence_spin_splitting_meV": 0, "valence_spin_splitting_coefficient_α_eV_Å": 0, "conduction_spin_splitting_meV": 0, "conduction_spin_splitting_coefficient_α_eV_Å": 0}, "structure": {"cell": {"a": 10.273}, "sites": [["Fr", "8c", 0.25, 0.25, 0.25], ["Si", "4a", 0, 0, 0], ["Cl", "24e", 0.2173, 0, 0]], "relaxed_in": "r²SCAN+rVV10", "starting_structure": "a guess, made by putting other elements into another crystal's structure, with its cell estimated from like compounds, by learned potentials and a fit to DFT's volumes"}, "ground_state": {"method": "r²SCAN+rVV10", "program": "dft", "energy_above_hull_meV_per_atom": 0, "magnetic_order": "none"}, "notes_on_the_results": {"notes": ["Without the coupling, the valence edge at Γ is a threefold level. With it, the edge there is fourfold, counting spins, and a twofold level lies 68 meV lower, which is the split-off energy.", "Without the coupling, the conduction edge isn't a threefold level that lies clear of the other bands, so it gets no split-off energy."]}, "run_times": {"this_property": ["r²SCAN single point, 2 runs (9 atoms): 4 s (4×4×4 k-mesh) and 7 s (5×5×5 k-mesh) on 4 vCPUs.", "r²SCAN single point with band energies, 2 runs (9 atoms, 4×4×4 k-mesh): 7 s (bands at 2 k-points) and 10 s (bands at 20 k-points) on 4 vCPUs (Intel Xeon).", "r²SCAN+SOC single point with band energies (9 atoms, 4×4×4 k-mesh, with a search for the band edges over many further k-points): 32 s on 16 vCPUs (AMD EPYC).", "Together these used 10 vCPU-minutes."]}}